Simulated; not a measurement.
{"formula": "K3CuCl5", "space_group": "Ibam", "property": "refractive index and optical absorption", "method": {"name": "r²SCAN+rVV10 by independent particles, moved to HSE06's gap, without excitons, local fields, phonons or spin–orbit coupling", "program": "dft", "known_error": "We have no test on magnets, and in our tests on 54 other crystals with direct gaps over 1.2 eV, it missed the refractive index measured below the gap by 3% on average."}, "notes": ["The onsets share the error of HSE06's gap. In our tests on 44 magnetic insulators of 3d metals, HSE06 missed the measured gap, mostly an edge of absorption, by 0.7 eV on average, and was usually too wide.", "Coordinates of k are in the reciprocal axes of the conventional cell.", "The remaining notes are on the crystal's structure and ground state.", "Without a U, the gap in r²SCAN+rVV10 of a compound with moments on an open d shell can be several times too narrow.", "r²SCAN+rVV10 can choose the wrong magnetic order, or give one to a crystal that really has none."], "caution": "Some of these results are doubtful; see the notes after them.", "structure": {"cell": {"a": 8.071, "b": 8.436, "c": 14.087}, "sites": [["K", "4a", 0, 0, 0.25], ["K", "8j", 0.1635, 0.3398, 0], ["Cu", "4b", 0.5, 0, 0.25], ["Cl", "4c", 0, 0, 0], ["Cl", "16k", 0.1275, 0.3379, 0.3512]], "relaxed_in": "r²SCAN+rVV10", "starting_structure": "a calculated one from the Alexandria database"}, "values": {"refractive_index_at_long_wavelengths": 1.68, "electronic_permittivity": 2.81, "refractive_index_at_589_nm": 1.78, "refractive_index_at_589_nm_by_polarisation": {"along a": 1.76, "along b": 1.75, "along c": 1.84}, "birefringence_at_long_wavelengths": 0.053, "birefringence_at_589_nm": 0.091, "abbe_number": null, "onset_of_direct_absorption_at_1_per_μm_eV": 2.31, "onset_above_band_gap_eV": 0.06, "onset_of_direct_absorption_at_10_per_μm_eV": 3.76, "direct_absorption_at_589_nm_per_μm": 0, "efficiency_of_an_ideal_solar_cell_0.5_μm_thick_by_direct_absorption_percent": 14.9}, "ground_state": {"method": "r²SCAN+rVV10", "program": "dft", "energy_above_hull_meV_per_atom": 31, "magnetic_order": "ferromagnetic", "kind_of_order_is_decided_in_this_method": false}, "notes_on_the_results": {"notes": ["Every transition is moved up by 1.61 eV, which makes the least direct gap 2.27 eV, as in HSE06. The band gap in HSE06 is 2.25 eV, and without phonons nothing is absorbed between the two.", "The transition across r²SCAN+rVV10's least direct gap, at a point near k = (0.42, 0, 0), is forbidden or nearly so: its Kane energy 2|p|²/m is under 0.01 eV. No transition at that point up to 3.0 eV higher has a mean Kane energy of 1 eV.", "The polarisations' onsets lie close together: their spread, from where one reaches 1 per μm to where all do, is 0.03 eV.", "Up to 9 eV, the mean ε₂, smoothed by 0.1 eV, has 5 peaks, of which the lowest in energy and the most prominent are 0.79 at 2.8 eV, 0.96 at 3.8 eV, 1.5 at 5.5 eV and 0.95 at 6.4 eV.", "The mean index doesn't rise from 656 nm to 486, where it is 1.74 and 1.73, so it has no Abbe number.", "Sunlight (AM1.5G) offers 9.7 mA/cm² above the band gap of 2.25 eV, of which a film 500 nm thick on a mirror, with no reflection at its front, absorbs 8.3. With only the radiative loss of a perfect absorber with that gap, a film's efficiency would be 14.9%. That is as uncertain as the absorption near the edge.", "The shift exceeds the gap that it corrects, so the strength of the absorption near the edge is uncertain. Where that absorption is strong, the index is uncertain too, even at long wavelengths. In a magnet one shift for all transitions is crude, and those within an ion's own shell, which colour many such crystals, are missing.", "The remaining notes are on the crystal's structure and ground state.", "The crystal's relaxation began in space group I4/mcm with 18 atoms in the primitive cell, and didn't keep that symmetry.", "The magnetic order is undecided, since the lowest states are too close to rank with confidence."]}, "run_times": {"this_property": ["HSE06 single point with band energies (18 atoms, 16 k-points, bands at 9 k-points, spin-polarised): 2.0 min on 16 vCPUs (AMD EPYC).", "r²SCAN+rVV10 single point with independent-particle optics (18 atoms, 75 k-points, 168 bands, k·p interpolation between the k-points, spin-polarised): 85 s on 16 vCPUs (Intel Xeon).", "r²SCAN+rVV10 single point with independent-particle optics (18 atoms, 75 k-points, 1 k-point for the optics, 28 empty bands, spin-polarised): 80 s on 16 vCPUs (Intel Xeon).", "Together these used 77 vCPU-minutes."]}}